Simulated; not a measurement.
{"fragment": "Si", "formula": "Si", "covered_by": "C*, 12 in the cell, or 8.9 a nm²", "face": "Mo₃Si(110)", "about": "Part of a network of reactions for the thermal atomic layer deposition of Mo3Si on itself. The slab was cut from the crystal at rev-vdW-DF2's lattice (a = 4.891 Å), and is 6.7 Å thick, with its lowest 44% of atoms held and Si outermost. In rev-vdW-DF2 it had the lowest surface energy of 15 endings of 5 low-index faces that aren't polar, each in its smallest cell, at chemical potentials midway between those of the film's equilibria with its two neighbouring solids. In rev-vdW-DF2's tests of this slab with Cl, CO and an adatom, a finer k-mesh than the energies' moved an energy of adsorption by up to 0.008 eV (0.5%), a wider cell (where the site was the same) by 0.005 eV (0.3%), and more held layers by 0.05 eV (3.1%), where the percentages are of those energies' mean size.", "method": "Plane-wave PAW DFT in our DFT code. rev-vdW-DF2 made the structures and vibrations, from starts that learned potentials proposed, and r²SCAN+rVV10, optB88-vdW and RPBE are single points on those structures. optB88-vdW is close kin to rev-vdW-DF2, so their agreement shows little. RPBE has no dispersion, so it binds large fragments too weakly, to the slab and to each other. A star marks what is adsorbed. Energies are electronic, with no zero-point energy unless they say so. PET-MAD ran with D3 dispersion. The slab is Mo48Si24, with its lowest 32 atoms held, in a cell of 1.35 nm² by 20 Å, with a dipole correction. Its k-mesh is 2×2 shifted for structures and 3×3 shifted for energies, which are extrapolated from a Gaussian smearing of 0.2 eV. Each energy had a search for lower electronic states. rev-vdW-DF2's also tested for a magnet, and the other methods have spin only where it found one. In a bond or a structure the slab's atoms are marked (s) and the layer's (l), and z is from the slab's highest atom under the layer alone. Atoms count as bonded within 1.22 times the sum of their covalent radii plus 0.1 Å, and hollows of different stacking aren't told apart. Wavenumbers are with the slab held still, so by the reduced mass the stretch of a bond to one of its atoms is too low, by up to about half where that atom is much the lighter. The layer is held still too, so the stretch of a heavy atom's bond to one of its light atoms can be several times too low. The layer's copies are spectators, and whatever the equation names is added to them. Every structure has that same count, which stay whole on the slab but are arranged anew, and its energy is taken against the layer alone, as its own search arranged it, which needn't be the lowest way. What is added can squeeze the spectators into the rest of a small cell, which can cost more than on a wide face at this coverage. Only a metal atom that is added, bare or in a complex, may bond to spectators, and not if one of its ligands is their like. Any other bond to one counts as another species, and so as another step. Whether such a layer would form, or last at a process's temperature, isn't tested here.", "the_layer_alone_in_rev-vdW-DF2": {"copies_by_their_bonds": {"C to 2 Mo and 2 Si": 6, "C to 3 Mo and 1 Si": 2, "C to 4 Mo and 1 Si": 2, "C to 5 Mo and 1 Si": 2}, "copies_under_a_slab_atom": 4, "it_rebuilds_the_face": "It moves atoms of the slab by up to about 1.6 Å."}, "known_errors": ["Against 9 binding energies of H, O and small molecules on Ru, Rh and Ir, derived from measurements, the mean absolute error was 0.33 eV (29% of the mean size) in rev-vdW-DF2, 0.49 (43%) in r²SCAN+rVV10, 0.33 (29%) in optB88-vdW and 0.29 (25%) in RPBE. In rev-vdW-DF2, all of them were too strong. RPBE's error is mostly that of NH₃ and two alkanes, which it binds too weakly or not at all. In rev-vdW-DF2, 7 differences between them of over 0.2 eV (0.61 on average) were 25% off, and 100% had the right sign. So rev-vdW-DF2 missed our pass mark (0.2 eV and 25%, with differences under 50% off and 85% right in sign). Trends between faces are barely tested. No measured case had a halogen, a precursor or a large ligand, or was on Mo or a compound.", "No measured case had B, Si, P, a bare cluster or a C–C scission, and the error in an energy of formation grows with each atom.", "That check is of clean faces. Among spectators only two values were checked, water's binding among O on Ru and CO's barrier to burning among O on Rh (with 0.44 of a layer, against the measured 0.5), and the mean absolute error was 0.18 eV (20% of the mean size) in rev-vdW-DF2, 0.33 (37%) in r²SCAN+rVV10, 0.18 (21%) in optB88-vdW and 0.27 (30%) in RPBE. These are too few for a pass.", "A lower arrangement may exist. A fragment that is no step's reactant has seldom had such a start.", "Of 161 random states and tops on covered faces, a search twice as long from another seed found one lower by over 0.1 eV for 29 (18%), by 1.12 eV at most, and only a higher one for 25. It found one for 1 of the 2 that had none.", "In 14 random cases with no spin in the narrower cells, VASP's r²SCAN+rVV10 gave the saddles' heights over their two ends within 0.008 eV of this program's on average (1.0% of their mean size), and 0.04 eV at worst."], "search": "The learned potential PET-MAD relaxed 120 starts, and then 96 changes to the lowest. Some were set aside, as it bonded to a spectator (37 starts); two spectators came within bonding distance (34 starts); one of the slab's atoms left its site (5 starts). Another learned potential relaxed the lowest again. DFT relaxed 5 of the proposed structures.", "reaction": "SiH4(g) → Si* + 2 H2(g)", "its_energy_eV": {"clean": {"rev-vdW-DF2": -0.57, "r²SCAN+rVV10": -0.52, "optB88-vdW": -0.39, "RPBE": -0.3}}, "in_rev-vdW-DF2": {"bonded": "Si to 6 Mo and 1 Si", "bonded_on_the_clean_face": "Si to 3 Mo and 1 Si", "bonds_to_the_slab_Å": {"Si1–Si(s)": [2.29], "Si1–Mo(s)": [2.51, 2.59, 2.62, 2.77, 3.07, 3.09]}, "bader_charge_e": -0.32, "work_function_eV": {"the_layer_alone": 4.73, "with_it": 4.68}, "wavenumbers_cm-1": "196 254 397", "to_the_nearest_spectators_Å": ["Si1–C(l) 3.17", "Si1–C(l) 3.34", "Si1–C(l) 3.46"], "structure_Å": "Si1 0.00 0.00 -1.07; Mo(s) -0.14 -0.65 -3.60; Mo(s) 2.31 0.74 -2.96; Mo(s) 0.43 2.24 -2.64; Mo(s) -0.98 -2.28 -1.82; Mo(s) 2.47 -1.80 -1.49; Mo(s) -2.17 0.99 -1.86; Si(s) 1.70 1.34 -0.33; C(l) 3.15 0.31 -0.97; C(l) 0.98 -3.18 -1.33; C(l) 1.46 3.13 -0.84"}, "doubts": ["Some of these results are doubtful; see the notes after them."], "notes_on_the_results": {"doubts": ["Si*, with the layer, moves an atom of the slab by about 2.09 Å, so it doesn't simply lie on the face as that was cut.", "Si* has an atom of Si sunk below the slab's outer ones, and lies 0.85 eV in rev-vdW-DF2 under its lowest pose without that. Sites under a face weren't sought, so another face's or fragment's may have been missed.", "In rev-vdW-DF2 2 of 5 starts of Si* didn't stay as they were. The lowest of those moved an atom of the surface by 2.2 Å, 0.20 eV below the given state, which may be short-lived."]}, "run_times": ["a search for a fragment's layers with the learned potential PET-MAD (92 atoms): 2,992 s on 16 vCPUs (AMD EPYC).", "anneals by molecular dynamics, and relaxations with a learned potential, and not DFT (84 atoms): 124 s on one shared H100.", "relaxations with a learned potential, and not DFT, 2 runs (84 to 85 atoms): 2 s each on one shared H100.", "rev-vdW-DF2 relaxation of a slab in our DFT code, 10 runs (84 to 85 atoms): 66 to 323 s each on 16 vCPUs (AMD EPYC, Intel Xeon).", "rev-vdW-DF2 single point on a slab in our DFT code, with a search for lower electronic states, 3 runs (84 to 85 atoms): 24 to 542 s each on 16 vCPUs (AMD EPYC, Intel Xeon).", "a search for a fragment's poses with the learned potential PET-MAD (73 atoms): 58 s on 16 vCPUs (AMD EPYC).", "a search for a fragment's poses among spectators with the learned potential PET-MAD (85 atoms): 823 s on 16 vCPUs (Intel Xeon).", "r²SCAN+rVV10 single point on a slab in our DFT code, with a search for lower electronic states, 2 runs (84 to 85 atoms): 178 to 181 s each on 16 vCPUs (AMD EPYC).", "optB88-vdW single point on a slab in our DFT code, with a search for lower electronic states, 2 runs (84 to 85 atoms): 62 to 167 s each on 16 vCPUs (AMD EPYC, Intel Xeon).", "RPBE single point on a slab in our DFT code, with a search for lower electronic states, 2 runs (84 to 85 atoms): 49 to 66 s each on 16 vCPUs (AMD EPYC, Intel Xeon).", "rev-vdW-DF2 force constants of an adsorbate by finite differences in our DFT code (85 atoms): 104 s on 16 vCPUs (Intel Xeon)."]}